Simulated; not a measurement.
{"material": "amorphous SiO₂/largely crystalline HfO₂ with an oxide layer of 75% La and 25% Sn", "family": "dipole layers between amorphous silica and largely crystalline hafnia", "design": {"dopant": "Sn", "codopant": "La", "share": 75}, "added_cations_1e14_per_cm2": {"La": 5.44, "Sn": 1.81}, "method": "Learned potentials made this structure. NEP89 quenched the two films, and PET-MAD relaxed them, and then, with every mass set to 25 u, melted the middle of the stack at 5000 K, held it at 3200 K for 4.5 ps, cooled it to 1400 K in 9 ps and then to 100 K, and relaxed it. r²SCAN at 500 eV (PAW, Γ point, dipole correction) then relaxed it for up to 12 steps, towards 0.12 eV/Å. Atoms tagged 0 stayed where the potentials put them, and those tagged 2 moved as one body. The undoped stacks' and crystalline oxides' values were calculated beforehand in the DFT code, with the same PAW files. A threshold shift is the vacuum step of a blank, which is the same stack with a layer of HfO₂, less this stack's.", "check_against_measurements": "This method missed its check: for six elements, differences between mean shifts were 0.32 V off, where 0.25 was allowed and predicting no change gives 0.44. That supports a large change's direction, and not its size. The other quantities are unchecked. No measured shift was compared for Sn.", "limits": "There is no silicon channel, gate metal or fixed charge, and the layer was put at the interface by hand. The potentials have no explicit long-range electrostatics. PET-MAD's energies favour large dipoles more than r²SCAN's do, so it probably exaggerates differences between layers. The slab's free faces can set its gap. The melt's height is fixed by an assumed volume for each oxide, which the added thickness mostly repeats.", "note": "This is one small glass. Its step scatters from glass to glass by 0.6 to 1.2 V, depending on the layer, so only the mean of many is a prediction. A state's shares are as the DFT code divides it among the atoms, and another division would give other shares.", "zero_of_the_shifts": "The blank only adds HfO₂ to HfO₂, which should shift nothing, yet its vacuum step lies 0.26 ± 0.05 V from that of the stack with no layer, for an unknown cause. So the zero of these shifts is unsure by about that much, and those from the blank were mostly more negative than the measured ones.", "threshold_shift_of_all_cells_V": {"mean": -0.511, "standard_error": 0.065, "cells": 123, "mean_from_the_stack_with_no_layer": -0.237}, "left_out_of_the_mean_because": "the gap was under 0.2 eV", "r2SCAN": {"vacuum_step_hafnia_less_silica_eV": -0.435, "slab_gap_eV": 0.022, "highest_filled_state_shares": {"O": 0.95, "Si": 0.0, "Hf": 0.04, "La": 0.0, "Sn": 0.0}, "lowest_empty_state_shares": {"O": 0.57, "Si": 0.02, "Hf": 0.01, "La": 0.02, "Sn": 0.39}, "threshold_shift_V": -0.98, "largest_force_left_eV_per_angstrom": 0.187, "dopants": {"La": {"effective_coordination_number": 5.4, "oxygen_bond_angstrom": 2.404, "share_of_its_oxygens_on_Si": 0.32, "share_of_its_oxygens_on_Hf": 0.75}, "Sn": {"effective_coordination_number": 4.18, "oxygen_bond_angstrom": 2.04, "share_of_its_oxygens_on_Si": 0.22, "share_of_its_oxygens_on_Hf": 0.78}}, "Si_O_Si_bridges": 42, "oxygens_on_one_Si": 13, "O_O_bonds": 0}, "structure_from_the_learned_potentials": {"cell_angstrom": [10.5, 10.5, 29.0], "elements": "O O O O O Si Si O Si Si Si O Si Si O O O Si O Si Si O O Si Si Si O O O O O Si O O O O O O O O Si O O O Si O O O O O O O O Si O O O Si Si O Si Si Si O Si O Si O O O O O Hf O O O Hf O Hf O O O O O O O Hf O O O Hf Hf O O O O Hf O O O O O O Hf Hf O Hf O Hf O O Hf O O Hf Hf O O Hf O Hf O Hf O Hf O Hf O O Hf O Hf O O Hf O O O O O O O Hf Hf La O O O La O O O O O La Sn O O La O La Sn La O O", "tags": "101011000000111100101101001100010011001110100001010111001011010010110110211222221212112212212221212111111112222111222112211211122212121221211211111111111111111111111", "positions_angstrom": [[9.709, 5.978, 12.37], [6.463, 9.793, 5.098], [6.521, 9.208, 9.746], [7.145, 3.904, 5.478], [9.063, 3.466, 12.835], [9.306, 0.793, 8.834], [5.062, 9.721, 5.936], [4.737, 3.018, 6.022], [2.286, 0.317, 6.015], [1.471, 7.931, 7.284], [6.609, 5.971, 8.371], [3.157, 4.156, 7.752], [3.042, 6.248, 11.179], [0.417, 7.088, 12.496], [1.202, 8.189, 8.858], [5.473, 3.198, 10.601], [5.326, 6.929, 7.996], [5.747, 4.28, 6.213], [1.844, 10.164, 10.475], [3.699, 2.698, 7.211], [0.683, 9.131, 10.058], [9.191, 4.518, 10.214], [3.79, 0.089, 5.379], [9.803, 4.438, 11.754], [8.681, 3.822, 6.046], [6.807, 9.943, 8.365], [0.335, 7.807, 13.894], [5.832, 8.725, 12.765], [4.597, 8.189, 5.826], [6.177, 4.528, 7.764], [0.676, 4.201, 8.39], [4.168, 2.383, 10.005], [8.748, 3.639, 7.666], [8.982, 10.395, 5.158], [1.862, 6.349, 12.273], [6.494, 5.706, 9.988], [1.889, 9.407, 6.727], [8.011, 6.479, 7.65], [9.807, 2.139, 9.567], [7.684, 0.795, 8.747], [2.178, 4.367, 9.033], [4.516, 2.015, 8.43], [8.835, 6.29, 16.186], [9.978, 0.842, 7.374], [9.97, 1.032, 5.759], [5.452, 10.163, 7.475], [8.366, 7.775, 5.335], [2.756, 3.202, 10.011], [2.732, 6.909, 7.032], [1.558, 1.03, 12.741], [0.962, 0.732, 5.151], [7.171, 8.086, 17.649], [3.864, 1.188, 11.056], [2.619, 0.351, 11.739], [9.45, 2.54, 5.399], [2.49, 1.681, 6.889], [3.822, 7.675, 11.244], [7.912, 9.303, 5.676], [4.236, 8.414, 12.65], [3.978, 7.6, 14.005], [9.066, 6.73, 6.39], [5.735, 4.757, 11.121], [4.341, 6.862, 6.686], [4.889, 5.607, 5.782], [8.528, 7.864, 16.649], [9.337, 5.275, 5.708], [9.738, 3.648, 8.962], [0.814, 3.945, 11.75], [0.046, 7.358, 6.72], [2.411, 5.805, 9.74], [0.247, 8.193, 11.288], [7.828, 9.237, 7.31], [9.57, 9.398, 22.362], [10.425, 1.615, 15.501], [6.938, 9.269, 19.898], [0.183, 0.648, 22.083], [6.902, 7.647, 23.454], [5.75, 2.397, 23.893], [4.311, 2.396, 22.373], [2.942, 9.389, 23.835], [9.805, 0.565, 18.294], [0.498, 5.898, 23.899], [1.482, 7.465, 18.514], [5.751, 5.901, 23.893], [3.116, 4.71, 18.058], [1.917, 1.737, 18.316], [6.902, 4.148, 23.459], [2.941, 5.892, 23.847], [4.287, 9.429, 20.13], [0.184, 4.146, 22.086], [9.567, 2.398, 22.365], [3.075, 7.772, 19.68], [2.905, 0.646, 21.888], [5.43, 4.146, 22.077], [2.942, 2.388, 23.852], [4.872, 2.651, 16.858], [9.569, 5.898, 22.362], [4.176, 0.32, 17.913], [0.498, 2.395, 23.902], [1.771, 9.661, 19.644], [9.864, 3.862, 18.19], [9.46, 9.323, 20.192], [5.1, 5.66, 15.869], [4.038, 7.341, 15.971], [6.611, 9.881, 14.578], [5.199, 0.888, 14.334], [0.163, 9.131, 18.547], [5.432, 7.644, 22.067], [4.313, 5.894, 22.372], [2.908, 7.634, 21.887], [8.189, 2.401, 23.831], [7.949, 7.442, 19.735], [3.321, 9.735, 12.674], [4.066, 6.137, 20.298], [1.65, 7.643, 23.472], [1.649, 4.143, 23.478], [8.158, 4.148, 21.874], [9.375, 7.491, 18.308], [0.312, 2.264, 17.352], [8.158, 0.652, 21.874], [6.899, 0.648, 23.456], [9.452, 5.914, 20.29], [3.097, 0.747, 19.572], [8.189, 9.398, 23.823], [3.911, 0.87, 15.86], [4.264, 7.83, 18.01], [5.637, 9.421, 18.292], [2.906, 4.135, 21.894], [0.499, 9.395, 23.9], [4.315, 9.394, 22.365], [6.974, 5.729, 19.619], [1.651, 0.644, 23.474], [6.893, 0.68, 18.199], [0.186, 7.648, 22.078], [8.498, 4.22, 19.673], [5.75, 9.398, 23.886], [8.19, 5.901, 23.826], [7.535, 0.854, 15.516], [8.16, 7.645, 21.871], [7.134, 3.416, 18.403], [9.018, 2.325, 20.284], [5.428, 0.648, 22.071], [8.266, 0.493, 19.68], [6.808, 2.317, 16.782], [7.096, 2.316, 13.237], [9.848, 9.985, 9.633], [5.165, 9.349, 16.037], [4.236, 2.263, 20.27], [0.488, 5.789, 17.25], [2.456, 6.166, 15.859], [6.57, 4.684, 12.487], [7.703, 8.259, 15.177], [9.858, 8.922, 16.532], [1.214, 3.789, 16.234], [7.201, 5.757, 14.596], [7.571, 8.858, 11.508], [7.203, 3.568, 15.235], [3.217, 2.738, 14.903], [0.378, 9.964, 14.612], [4.223, 5.206, 11.518], [1.037, 3.001, 13.854], [3.365, 4.244, 16.197], [4.927, 4.262, 19.264], [7.668, 0.055, 12.845], [2.322, 10.275, 15.671]]}, "structure_after_r2SCAN": {"cell_angstrom": [10.5, 10.5, 29.0], "elements": "O O O O O Si Si O Si Si Si O Si Si O O O Si O Si Si O O Si Si Si O O O O O Si O O O O O O O O Si O O O Si O O O O O O O O Si O O O Si Si O Si Si Si O Si O Si O O O O O Hf O O O Hf O Hf O O O O O O O Hf O O O Hf Hf O O O O Hf O O O O O O Hf Hf O Hf O Hf O O Hf O O Hf Hf O O Hf O Hf O Hf O Hf O Hf O O Hf O Hf O O Hf O O O O O O O Hf Hf La O O O La O O O O O La Sn O O La O La Sn La O O", "tags": "101011000000111100101101001100010011001110100001010111001011010010110110211222221212112212212221212111111112222111222112211211122212121221211211111111111111111111111", "positions_angstrom": [[9.844, 6.344, 11.996], [6.463, 9.793, 5.098], [6.614, 9.051, 9.68], [7.145, 3.904, 5.478], [9.365, 3.839, 12.679], [9.304, 0.857, 8.83], [5.062, 9.721, 5.936], [4.737, 3.018, 6.022], [2.286, 0.317, 6.015], [1.471, 7.931, 7.284], [6.609, 5.971, 8.371], [3.157, 4.156, 7.752], [3.212, 6.338, 11.025], [0.612, 7.301, 12.425], [1.144, 8.183, 8.869], [5.565, 3.265, 10.522], [5.326, 6.929, 7.996], [5.747, 4.28, 6.213], [2.015, 10.289, 10.159], [3.699, 2.698, 7.211], [0.781, 9.277, 9.988], [9.079, 4.663, 10.066], [3.79, 0.089, 5.379], [9.908, 4.782, 11.48], [8.681, 3.822, 6.046], [6.807, 9.943, 8.365], [0.503, 7.816, 13.899], [6.013, 9.177, 12.325], [4.597, 8.189, 5.826], [6.177, 4.528, 7.764], [0.676, 4.201, 8.39], [4.264, 2.43, 9.976], [8.748, 3.639, 7.666], [8.982, 10.395, 5.158], [2.05, 6.606, 12.115], [6.513, 5.784, 9.982], [1.889, 9.407, 6.727], [8.011, 6.479, 7.65], [9.768, 2.2, 9.583], [7.67, 0.772, 8.835], [2.182, 4.362, 9.071], [4.516, 2.015, 8.43], [8.968, 6.567, 15.805], [9.978, 0.842, 7.374], [9.97, 1.032, 5.759], [5.452, 10.163, 7.475], [8.366, 7.775, 5.335], [2.836, 3.206, 10.04], [2.732, 6.909, 7.032], [1.697, 1.112, 12.404], [0.962, 0.732, 5.151], [7.303, 8.386, 17.193], [4.082, 1.158, 10.95], [2.777, 0.359, 11.499], [9.45, 2.54, 5.399], [2.49, 1.681, 6.889], [4.117, 7.697, 10.96], [7.912, 9.303, 5.676], [4.504, 8.514, 12.319], [4.618, 7.636, 13.652], [9.066, 6.73, 6.39], [5.786, 4.799, 11.078], [4.341, 6.862, 6.686], [4.889, 5.607, 5.782], [8.671, 8.154, 16.227], [9.337, 5.275, 5.708], [9.731, 3.704, 8.939], [0.905, 4.313, 11.215], [0.046, 7.358, 6.72], [2.57, 5.844, 9.625], [0.442, 8.614, 11.424], [7.828, 9.237, 7.31], [9.732, 9.731, 21.857], [10.562, 1.869, 14.938], [7.115, 9.57, 19.468], [0.345, 0.981, 21.578], [7.063, 7.98, 22.948], [5.912, 2.731, 23.387], [4.472, 2.729, 21.868], [3.104, 9.722, 23.33], [9.965, 0.921, 17.792], [0.66, 6.231, 23.393], [1.653, 7.833, 17.956], [5.912, 6.234, 23.387], [3.082, 4.988, 17.626], [2.108, 2.045, 17.691], [7.064, 4.481, 22.953], [3.103, 6.225, 23.341], [4.428, 9.762, 19.651], [0.345, 4.479, 21.581], [9.729, 2.731, 21.86], [3.182, 8.121, 19.216], [3.067, 0.979, 21.382], [5.592, 4.479, 21.571], [3.104, 2.721, 23.346], [4.956, 2.964, 16.449], [9.731, 6.231, 21.856], [4.357, 0.618, 17.45], [0.66, 2.728, 23.397], [1.925, 10.011, 19.131], [10.008, 4.143, 17.652], [9.647, 9.666, 19.689], [5.27, 5.844, 15.743], [4.238, 7.53, 15.659], [6.662, 10.094, 14.302], [5.307, 1.077, 13.895], [0.319, 9.481, 18.035], [5.594, 7.977, 21.562], [4.475, 6.227, 21.867], [3.07, 7.967, 21.382], [8.351, 2.734, 23.325], [8.123, 7.74, 19.261], [3.369, 9.654, 12.418], [4.194, 6.47, 19.804], [1.812, 7.976, 22.966], [1.81, 4.476, 22.973], [8.32, 4.481, 21.368], [9.544, 7.835, 17.819], [0.439, 2.55, 16.801], [8.32, 0.985, 21.368], [7.061, 0.981, 22.951], [9.623, 6.232, 19.776], [3.239, 1.098, 19.063], [8.351, 9.731, 23.318], [3.982, 1.108, 15.437], [4.444, 8.104, 17.611], [5.795, 9.711, 17.921], [3.068, 4.468, 21.389], [0.661, 9.728, 23.394], [4.477, 9.727, 21.859], [7.152, 6.038, 19.094], [1.812, 0.977, 22.969], [7.052, 0.929, 17.763], [0.348, 7.981, 21.572], [8.682, 4.523, 19.178], [5.912, 9.731, 23.38], [8.352, 6.235, 23.32], [7.621, 1.097, 15.109], [8.322, 7.979, 21.365], [7.242, 3.64, 18.048], [9.234, 2.647, 19.79], [5.59, 0.981, 21.566], [8.456, 0.819, 19.214], [6.871, 2.556, 16.466], [7.483, 2.528, 13.076], [9.857, 10.056, 9.659], [5.268, 9.59, 15.647], [4.383, 2.601, 19.755], [0.654, 6.097, 16.759], [2.683, 6.391, 15.354], [6.7, 4.739, 12.381], [7.819, 8.465, 14.724], [9.902, 9.297, 16.06], [1.338, 4.072, 15.658], [7.248, 5.984, 14.393], [7.769, 9.206, 11.296], [7.454, 3.782, 14.992], [3.372, 2.941, 14.474], [0.446, 10.162, 14.143], [4.282, 5.234, 11.522], [1.272, 3.209, 13.366], [3.461, 4.444, 15.796], [5.05, 4.634, 18.773], [8.172, 0.174, 12.546], [2.407, 10.507, 15.255]]}, "run_times": ["melt and quench of 2 cells with the learned potential PET-MAD, 64 runs (165 atoms): 2,073 to 5,273 s each on 4 vCPUs (AMD EPYC, Intel Xeon).", "r²SCAN relaxation, 128 runs (165 atoms): 131 to 2,076 s each on 16 vCPUs (AMD EPYC, Intel Xeon).", "HSE06 single point, 4 runs (165 atoms): 405 to 463 s each on 16 vCPUs (AMD EPYC)."]}